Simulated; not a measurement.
{"formula": "Na3LiI4", "space_group": "Cmmm", "property": "refractive index and optical absorption", "method": {"name": "r²SCAN+rVV10 by independent particles, moved to HSE06's gap, without excitons, local fields, phonons or spin–orbit coupling", "program": "dft", "known_error": "In our tests on 54 crystals with direct gaps over 1.2 eV, it missed the refractive index measured below the gap by 3% on average, while Abbe numbers were about a quarter too high, and absorption near the edge was often only half the measured."}, "notes": ["The onsets rest on HSE06's gap, which is too narrow in such halides, and leave out excitons, which lower a real edge and so take back part of that error. In our tests on five, that gap lay from 1.5 eV under the measured edge of absorption to 0.3 above it.", "The remaining notes are on the crystal's structure and ground state.", "The gap of a halide in r²SCAN+rVV10 is typically 25 to 35% too narrow, by our tests.", "With spin–orbit coupling a gap in r²SCAN+rVV10 is usually too narrow, so it needn't be nearer the real one than the gap without."], "caution": "Some of these results are doubtful; see the notes after them.", "values": {"refractive_index_at_long_wavelengths": 1.89, "electronic_permittivity": 3.56, "refractive_index_at_589_nm": 1.94, "birefringence_at_long_wavelengths": 0.001, "birefringence_at_589_nm": 0.001, "abbe_number": 25, "onset_of_direct_absorption_at_1_per_μm_eV": 4.88, "onset_above_band_gap_eV": 0.02, "onset_of_direct_absorption_at_10_per_μm_eV": 5.7, "direct_absorption_at_589_nm_per_μm": 0, "efficiency_of_an_ideal_solar_cell_0.5_μm_thick_by_direct_absorption_percent": 0.0}, "structure": {"cell": {"a": 8.924, "b": 12.594, "c": 4.444}, "sites": [["Na", "2a", 0, 0, 0], ["Na", "4f", 0.25, 0.25, 0.5], ["Li", "2b", 0.5, 0, 0], ["I", "4h", 0.2612, 0, 0.5], ["I", "4i", 0, 0.2559, 0]], "relaxed_in": "r²SCAN+rVV10", "starting_structure": "a calculated one from the Alexandria database"}, "ground_state": {"method": "r²SCAN+rVV10", "program": "dft", "energy_above_hull_meV_per_atom": 8, "magnetic_order": "none"}, "notes_on_the_results": {"notes": ["Every transition is moved up by 0.29 eV, which makes the least direct gap 4.85 eV, as in HSE06. That is also its band gap.", "The transition across r²SCAN+rVV10's least direct gap, at Γ, is allowed: its Kane energy 2|p|²/m is 11.73 eV, as a mean over polarisations. That is summed over the 3 transitions within about 0.03 eV of the lowest.", "The polarisations' onsets lie close together: their spread, from where one reaches 1 per μm to where all do, is 0.01 eV.", "Up to 12 eV, the mean ε₂, smoothed by 0.1 eV, has peaks of 9.9 at 7.1 eV and 7.7 at 8.3 eV.", "Spin–orbit coupling, which is left out, narrows the least direct gap by 0.36 eV, and may move the onsets by as much.", "The remaining notes are on the crystal's structure and ground state.", "Learned potentials relaxed some other structures of this formula and put them higher, and DFT didn't calculate them, so one may still be lower."]}, "run_times": {"this_property": ["HSE06 single point with band energies (8 atoms, 45 k-points, bands at 4 k-points): 25 s on 16 vCPUs (Intel Xeon).", "r²SCAN+rVV10 single point with independent-particle optics (8 atoms, 80 k-points, 20-point k-mesh for the optics, 93 bands, k·p interpolation between the k-points): 2.0 min on 4 vCPUs (Intel Xeon).", "r²SCAN+rVV10 single point with independent-particle optics (8 atoms, 80 k-points, 1 k-point for the optics, 25 empty bands): 27 s on 4 vCPUs (Intel Xeon).", "Together these used 16 vCPU-minutes."]}}